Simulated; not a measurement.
{"formula": "CsK2InP2", "space_group": "Ibam", "property": "effective masses", "method": {"name": "r²SCAN+rVV10 without spin–orbit coupling or phonons, as the bare bands' conductivity masses, averaged over each edge's carriers at 300 K", "program": "The DFT code and BoltzTraP2 26.3.1", "known_error": "In our tests against HSE06 with spin–orbit coupling, r²SCAN's mean masses were 8% off for the electrons of 12 semiconductors and 13% off for the holes of nine, which were mostly too light."}, "notes": ["A carrier's mass is the harmonic mean over directions.", "The distance to the next band is the least at one k-point, among the states within 0.1 eV of the edge."], "caution": "The crystal's structure or ground state is in some doubt; see the notes after the results.", "values": {"electron_mass_mₑ": 0.23, "electron_density_of_states_mass_mₑ": 0.22, "effective_density_of_conduction_states_at_300_K_per_cm3": 2.6e+18, "conduction_bottom_at": "Γ", "distance_to_the_next_conduction_band_eV": 1.33, "hole_mass_mₑ": 2.5, "hole_masses_by_direction_mₑ": {"along a": 1.8, "along c": 2.5, "along b": 4.1}, "hole_density_of_states_mass_mₑ": 3.4, "effective_density_of_valence_states_at_300_K_per_cm3": 1.6e+20, "valence_top_at": "Γ", "distance_to_the_next_valence_band_eV": 0.01}, "structure": {"cell": {"a": 8.453, "b": 13.748, "c": 6.973}, "sites": [["Cs", "4a", 0, 0, 0.25], ["K", "8j", 0.1828, 0.3156, 0], ["In", "4b", 0.5, 0, 0.25], ["P", "8j", 0.1719, 0.5981, 0]], "relaxed_in": "r²SCAN+rVV10", "starting_structure": "a calculated one from the Open Quantum Materials Database"}, "ground_state": {"method": "r²SCAN+rVV10", "program": "dft", "energy_above_hull_meV_per_atom": 54, "magnetic_order": "none"}, "notes_on_the_results": {"notes": ["The remaining notes are on the crystal's structure and ground state.", "At its size, the gap in r²SCAN+rVV10 is typically 20 to 40% too narrow, by our tests, and can be under half the real one."]}, "run_times": {"this_property": ["r²SCAN+rVV10 single point with band energies, 6 runs (12 atoms, 72 k-points): from 6 s (bands at 30 k-points) to 28 s (bands at 320 k-points) on 16 vCPUs, summing to 92 s.", "r²SCAN+rVV10 single point with band energies (12 atoms, 72 k-points, bands at 1 k-point): 5 s on 4 vCPUs (AMD EPYC).", "BoltzTraP2, band interpolation and Boltzmann transport (12 atoms, 5 bands, 541 irreducible k-points): 16 s on 4 vCPUs (AMD EPYC).", "Together these used 26 vCPU-minutes."]}}